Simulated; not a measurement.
{"formula": "K3PmTm2O6", "space_group": "C2/m", "property": "relaxed structure and formation energy", "method": {"name": "r²SCAN", "program": "our DFT code", "known_error": "On compounds of trivalent lanthanides with 4f in the core in our tests, it missed measured volumes by 1.5% and five formation enthalpies by 0.1 eV per atom on average. Its competing phases and elements may have used any of our builds. Put on one zero, their energies agreed within 0.13 meV per atom in nine of ten, but about one magnetic run in fifty ended in another state."}, "notes": ["A learned potential took the relaxation's first steps, and DFT finished it. No distortion of lower symmetry was looked for, except any that an order of spins or orbitals brings, so the crystal may be unstable against one.", "The hull is built from a list of measured and predicted phases of these elements, in the same method. Most of those were relaxed by a learned potential and then loosely by DFT, which in a few left the potential's cell as it was.", "The density takes Pm's mass number as 145.", "A label such as K1 counts that element's sites, in the structure's order.", "The formation energy is relative to bcc K, double hcp Pm, hcp Tm (taken without spin, though weak 5d moments would lower that metal by about 25 meV per atom in r²SCAN with 4f frozen) and O₂ molecules.", "Our list of phases has no other structure of this formula, so none was compared.", "Pm and Tm are calculated as trivalent, with their 4f electrons held in the core, so those moments and levels are left out. Their PAW files are pslibrary's, regenerated with an added f projector that was set by agreement with VASP.", "Holding 4f in the core leaves false steps in formation energy from one lanthanide to the next. In our tests against measurement, and relative to La₂O₃, the sesquioxides in plain r²SCAN are bound too weakly by 0.4 eV for each Pr, 0.25 for Nd and 0.1 for Sm, and too strongly by up to 0.1 for Tb to Er and 0.2 for Tm. Gd's and Lu's, with 4f in the valence, are 0.15 and 0.2 too weak on that scale. The steps are smaller in alloys. The energy above the hull mostly cancels these steps. A frozen 4f shell overstates the lanthanides' contraction. In our r²SCAN tests against measured cells, insulators' volumes were typically 2% too large with Pr or Nd and 1 to 2% too small with Dy to Tm, against 0.5% too large with Y, La or Lu. Tm's empty 4f level may really lie below the conduction band, and narrow the gap.", "Promethium has no stable isotope, so this crystal is radioactive.", "The gap in r²SCAN is usually too narrow, unless a real 4f level lies inside it."], "values": {"formation_energy_eV_per_atom": -3.019, "energy_above_hull_meV_per_atom": 9, "band_gap_eV": 4.42, "gap_is_direct": false, "least_direct_gap_eV": 4.52, "density_g_per_cm3": 6.02, "volume_Å3_per_atom": 16.01, "magnetic_order_without_4f_moments": "none", "dimensions_of_bonding": 3, "is_polar": false, "nearest_neighbours_Å": {"Tm–O": 2.27, "Pm–O": 2.37, "K–O": 2.72}, "neighbours": {"K1": "6 O (2 at 2.73 and 4 at 2.82 Å) [KO₆ octahedron, angles 75 to 105°]", "K2": "6 O (2 at 2.72 and 4 at 2.82 Å) [KO₆ octahedron, angles 75 to 106°]", "Pm": "6 O at 2.37 Å [PmO₆ octahedron, angles 82 to 98°]", "Tm": "6 O at 2.27 Å [TmO₆ octahedron, angles 81 to 97°]", "O1": "2 Tm at 2.27 Å, 1 Pm at 2.37 Å and 3 K (1 at 2.73 and 2 at 2.82 Å)", "O2": "2 Tm at 2.27 Å, 1 Pm at 2.37 Å and 3 K (1 at 2.72 and 2 at 2.82 Å)"}, "shortest_distances_of_other_pairs_Å": {"K–K": 3.44, "Tm–Tm": 3.45, "Pm–Tm": 3.45, "K–Tm": 3.68, "K–Pm": 3.68}, "lowest_mixture_of_other_formulas": [{"formula": "KTmO2", "space_group": "R-3m", "share_of_atoms": 0.667, "formation_energy_eV_per_atom": -3.105, "structure_is_from": "the Materials Project"}, {"formula": "KPmO2", "space_group": "R-3m", "share_of_atoms": 0.333, "formation_energy_eV_per_atom": -2.874, "structure_is_by_analogy": true}], "energy_above_that_mixture_meV_per_atom": 9}, "structure": {"cell": {"a": 5.983, "b": 10.363, "c": 6.509, "beta": 107.84}, "sites": [["K", "2a", 0, 0, 0], ["K", "4g", 0, 0.3319, 0], ["Pm", "2d", 0, 0.5, 0.5], ["Tm", "4h", 0, 0.1666, 0.5], ["O", "4i", 0.2152, 0, 0.6863], ["O", "8j", 0.2354, 0.3266, 0.6859]], "relaxed_in": "r²SCAN", "before_relaxation": {"source": "a calculated one from the Alexandria database", "space_group": "C2/m", "cell": {"a": 6.036, "b": 10.457, "c": 6.577, "beta": 107.81}, "sites": [["K", "2a", 0, 0, 0], ["K", "4g", 0, 0.3319, 0], ["Pm", "2d", 0, 0.5, 0.5], ["Tm", "4h", 0, 0.1667, 0.5], ["O", "4i", 0.2162, 0, 0.6852], ["O", "8j", 0.2344, 0.3272, 0.6849]]}}, "notes_on_the_results": {"notes": ["Through its 6 O, Pm shares edges with 6 Tm. Through its 6 O, Tm shares edges with 3 Pm and 3 Tm. That count leaves out K.", "No moments survive from a start with parallel spins.", "The band gap is indirect, from Γ to the zone-boundary point k = (0, 1, 0). The least direct gap lies at the zone-boundary point k = (0.5, 0.5, −0.5). Here k is in the reciprocal axes of the conventional cell."]}, "run_times": {"relaxation_and_ground_state": ["The learned potential PET-OMat, first guess at the structure, which DFT may not use (12 atoms): 11 s on 4 vCPUs (AMD EPYC).", "Our DFT code, r²SCAN single point, 2 runs (12 atoms): 20 s (48 k-points, spin-polarised) and 33 s (200 k-points) on 4 vCPUs (Intel Xeon).", "Our DFT code, r²SCAN relaxation (12 atoms, 48 k-points, 5 steps): 21 s on 4 vCPUs (Intel Xeon).", "Our DFT code, r²SCAN single point with band energies (12 atoms, 48 k-points, bands at 118 k-points): 18 s on 16 vCPUs (Intel Xeon).", "Our DFT code, r²SCAN single point with band energies, 2 runs (12 atoms, 48 k-points): 22 s (bands at 27 k-points) and 28 s (bands at 63 k-points) on 4 vCPUs (Intel Xeon).", "Together these used 14 vCPU-minutes."]}}